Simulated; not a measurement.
{"formula": "CaBi2O4", "space_group": "C2/m", "property": "lattice thermal conductivity", "of": {"temperature_K": 600}, "method": {"name": "the phonons' Boltzmann equation with three-phonon, four-phonon and isotope scattering, and wave-like tunnelling between branches, on forces from r²SCAN+rVV10", "program": "The DFT code, phono3py 4.13 and FourPhonon 1.3, with our own scripts for the force constants", "known_error": "In our test of r²SCAN near 300 K on 7 crystals with such strongly damped phonons, it was typically a factor of 1.4 from the measured value, and mostly too low."}, "notes": ["The crystal is taken as perfectly ordered, and any mixing of its elements on one kind of site, as in a solid solution, would usually lower the conductivity, and greatly if their masses differ widely.", "The conductivity is a mean over directions, for the perfect lattice as it is at 0 K, whether or not that survives to this temperature.", "The force constants were fitted to the forces in 206 randomly displaced supercells, with Born charges found by perturbation theory with r²SCAN.", "The strongest bonds set the cubic forces' share, which says little of a loosely held atom.", "The carriers' medians are weighted by the heat that each mode carries, and that of the free path needn't be the product of the other two. These medians follow whichever modes still carry the heat, so more scattering can raise them.", "The carriers' speed along a direction is only its part that way, and the figures that name no direction are of the mean.", "Branches are counted from the lowest at each wavevector.", "The phonons' mesh has 1,710 wavevectors, and a listed mode's share of the heat is that of all its equivalent wavevectors together. The modes nearest Γ also stand for the longer waves that the mesh misses, so their shares, and those of the lowest frequencies, depend on the mesh. The four-phonon rates are sampled at random, so the lifetime and share of a mode that is scattered mostly that way can be far off.", "Tunnelling between branches is in the conductivity, and is left out of the shares of the heat and of the medians.", "The grains' walls are taken to scatter every phonon. The values by axis within one grain have the bulk crystal's tunnelling.", "Wavevectors q are in the reciprocal axes of the conventional cell.", "The vibrations are calculated without spin–orbit coupling, which can shift them with such heavy atoms.", "The remaining notes are on the crystal's structure and ground state.", "Without spin–orbit coupling, a wide gap in r²SCAN+rVV10 of an oxide of Bi is typically within about 10% of the measured edge of absorption."], "caution": "Some of these results are doubtful; see the notes after them.", "structure": {"cell": {"a": 11.121, "b": 3.51, "c": 6.598, "beta": 113.29}, "sites": [["Ca", "2a", 0, 0, 0], ["Bi", "4i", 0.2093, 0, 0.726], ["O", "4i", 0.1849, 0, 0.3251], ["O", "4i", 0.3677, 0, 0.0448]], "relaxed_in": "r²SCAN+rVV10", "starting_structure": "a calculated one from the Materials Project"}, "values": {"conductivity_W_per_m_K": 2.1, "conductivity_by_axis_W_per_m_K": {"a": 1.5, "b": 3.2, "c": 1.8}, "principal_conductivities_W_per_m_K": [1.4, 1.8, 3.2], "isotopically_pure_conductivity_W_per_m_K": 2.1, "conductivity_in_100_nm_grains_W_per_m_K": 1.9, "conductivity_by_axis_within_one_100_nm_grain_W_per_m_K": {"a": 1.1, "b": 3.0, "c": 1.5}, "frequency_below_which_heat_is_carried_in_100_nm_grains_cm-1": {"50%": 63, "90%": 274}, "percent_of_heat_by_the_lowest_three_branches_in_100_nm_grains": 60, "lattice_thermal_diffusivity_mm2_per_s": 0.92, "isochoric_heat_capacity_MJ_per_m3_K": 2.34, "heat_carriers": {"median_free_path_nm": 6.1, "median_speed_km_per_s": 2.2, "median_lifetime_ps": 3.2, "percent_of_heat_capacity_that_carries_half_the_heat": 2.5}, "heat_carriers_along_the_best_direction": {"median_speed_km_per_s": 2.0, "median_lifetime_ps": 2.2, "percent_of_heat_capacity_that_carries_half_the_heat": 3.1}, "heat_carriers_along_the_worst_direction": {"median_speed_km_per_s": 1.5, "median_lifetime_ps": 8.2, "percent_of_heat_capacity_that_carries_half_the_heat": 0.26}, "frequency_below_which_heat_is_carried_cm-1": {"50%": 51, "90%": 256}, "percent_of_heat_by_frequency_cm-1": {"0 to 50": 48, "50 to 100": 26, "100 to 150": 7, "150 to 200": 5, "200 to 250": 3, "250 to 300": 3, "300 to 350": 2, "over 350": 5}, "percent_of_heat_by_branch": {"1": 18, "2": 25, "3": 23, "4": 8, "5": 4, "6": 2, "7 to 21": 20}, "modes_that_carry_the_most_heat": [{"branch": 3, "at": "q = (1/5, 0, 0)", "equivalent_wavevectors": 2, "frequency_cm-1": 22, "speed_km_per_s": 3.2, "lifetime_ps": 50, "percent_of_heat": 2.5}, {"branch": 1, "at": "q = (0, 0, 1/9)", "equivalent_wavevectors": 2, "frequency_cm-1": 12, "speed_km_per_s": 2.1, "lifetime_ps": 94, "percent_of_heat": 1.8}, {"branch": 1, "at": "q = (1/5, 0, 0)", "equivalent_wavevectors": 2, "frequency_cm-1": 12, "speed_km_per_s": 1.8, "lifetime_ps": 120, "percent_of_heat": 1.8}, {"branch": 3, "at": "q = (0, 1/19, 0)", "equivalent_wavevectors": 2, "frequency_cm-1": 23, "speed_km_per_s": 4.4, "lifetime_ps": 26, "percent_of_heat": 1.8}, {"branch": 2, "at": "q = (0, 1/19, 0)", "equivalent_wavevectors": 2, "frequency_cm-1": 13, "speed_km_per_s": 2.5, "lifetime_ps": 64, "percent_of_heat": 1.4}, {"branch": 2, "at": "q = (1/5, 1/19, 0)", "equivalent_wavevectors": 4, "frequency_cm-1": 19, "speed_km_per_s": 2.3, "lifetime_ps": 36, "percent_of_heat": 1.4}, {"branch": 3, "at": "q = (0, 1/19, 1/9)", "equivalent_wavevectors": 4, "frequency_cm-1": 33, "speed_km_per_s": 4.1, "lifetime_ps": 11, "percent_of_heat": 1.3}, {"branch": 2, "at": "q = (1/5, 0, −1/9)", "equivalent_wavevectors": 2, "frequency_cm-1": 16, "speed_km_per_s": 2.2, "lifetime_ps": 46, "percent_of_heat": 1.1}], "heat_capacity_weighted_anharmonic_linewidth_percent_of_frequency": 7.4, "cubic_forces_at_classical_thermal_displacements_percent_of_harmonic": 24, "four_phonon_percent_of_heat_carrying_phonons_scattering": 17, "tunnelling_percent_of_conductivity": 20}, "ground_state": {"method": "r²SCAN+rVV10", "program": "dft", "energy_above_hull_meV_per_atom": 24, "magnetic_order": "none"}, "notes_on_the_results": {"notes": ["The direction of the lowest principal value lies 4° from the normal to b and c.", "The conductivity would be 18% higher without four-phonon scattering, and unchanged in the relaxation-time approximation.", "Our own correction for the longest sound waves, which phono3py's mesh samples poorly, gives 8% of the conductivity.", "Tunnelling isn't calculated again for the mean values without four-phonon scattering, with one isotope of each element and in grains, but is held at 0.43 W/(m K).", "By the fitted force constants, the lowest optical mode at Γ is 65 cm⁻¹, moving the atoms mostly along b, with 98% of its kinetic energy on Bi; and the lowest mode of the waves that double the cell, at q = (1, 0, 1/2), is 29 cm⁻¹, moving the atoms mostly along a, with 80% of its kinetic energy on Bi and 10% on O. Under 40 cm⁻¹ the fit can be off by tens of cm⁻¹, and can hide a weak instability.", "At 600 K its phonons are strongly damped. Heat then also shifts their frequencies, which is left out, and can change the value by a third or more.", "A separate calculation of its harmonic spectrum, by frozen waves, found no imaginary mode at its own wavevectors.", "The remaining notes are on the crystal's structure and ground state.", "The crystal's relaxation began in space group C2/m with 14 atoms in the primitive cell, and ended within 0.03 Å of a smaller cell in that group.", "The crystal lies 24 meV per atom above another structure of this formula, one from the Materials Project in space group C2/c."]}, "run_times": {"this_property": ["Drawing of randomly displaced supercells: 1 s on 4 vCPUs (Intel Xeon).", "r²SCAN+rVV10 single point, 196 runs: from 7 s (21 atoms, 2×2×2 k-mesh) to 50 s (35 atoms, 2×2×2 k-mesh) on 4 vCPUs (AMD EPYC), summing to 55 min.", "r²SCAN+rVV10 single point, 14 runs (35 atoms): from 8 s (9 k-points) to 16 s (12 k-points) on 16 vCPUs (AMD EPYC), summing to 2.8 min.", "r²SCAN DFPT permittivity and Born charges with their ground state (7 atoms, 120 k-points, further k-points of its own for the field's response): 10 s on 16 vCPUs (AMD EPYC).", "phono3py and FourPhonon, phonon Boltzmann transport with three-phonon scattering and randomly sampled four-phonon processes, after a fit of force constants to given forces (7 atoms, 1,710 three-phonon q-points): 6.8 min on 16 vCPUs (AMD EPYC).", "Together these used 6.3 vCPU-hours."]}}